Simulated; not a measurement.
{"formula": "Au2O3", "space_group": "Fdd2", "property": "point defect", "of": {"defect": "N on O's site", "site": ["O", "16b", 0.0188, 0.3321, 0.1348]}, "method": {"name": "r²SCAN supercell at one k-point, searched from several starting structures in PBEsol, corrected for its size, and set against HSE06's band edges", "program": "VASP 6.6.1, with our DFT code for the band edges and the permittivity, our DFT code for the search for higher spins, and pydefect 0.10.1 for the correction", "known_error": "Twenty-four acceptors' levels were 0.26 eV from measured ones on average, and mostly too deep; formation energies were 0.5 eV off for Schottky and Frenkel pairs, nearly all in halides, and a like calculation of neutral oxygen vacancies was 0.8 eV off."}, "notes": ["The remaining notes are on the crystal's structure and ground state.", "In our tests on compounds of Rh, Ir, Pd, Pt or Au with oxygen or a halogen, the gap in r²SCAN was typically 30 to 50% narrower than HSE06's, which may itself be too wide."], "caution": "Some of these results are doubtful; see the notes after them.", "values": {"host_band_gap_eV": 2.52, "stable_charges": null, "transition_levels": [{"charges": "+1/0", "above_valence_band_eV": null, "below_conduction_band_eV": null}, {"charges": "0/-1", "above_valence_band_eV": 1.94, "below_conduction_band_eV": 0.58}], "formation_energy_with_fermi_level_at_valence_band_top_eV": {"+1": null, "0": 3.39, "-1": 5.33}, "formation_energy_with_fermi_level_in_mid_gap_eV": 3.39, "growth_for_these_energies": {"chemical_potentials_from_elements_at_0_K_eV": {"N": -1.03, "O": -0.24}, "in_equilibrium_with": ["elemental Au", "N₂ gas at 1000 K and 1 bar"]}, "unpaired_electrons": {"+1": null, "0": 1, "-1": 0}, "capture_of_a_carrier": {"charge_before": -1, "captures": "hole", "zero_phonon_line_eV": 1.94, "relaxation_energy_eV": 0.31, "mean_phonon_energy_meV": 47, "huang_rhys_factor": null, "classical_barrier_to_nonradiative_capture_eV": null, "emission_peak_if_radiative_eV": 1.62, "emission_width_at_300_K_eV": 0.34}}, "structure": {"cell": {"a": 10.539, "b": 12.871, "c": 3.907}, "sites": [["Au", "16b", 0.1168, 0.2045, 0], ["O", "8a", 0, 0, 0.0648], ["O", "16b", 0.0188, 0.3321, 0.1348]], "relaxed_in": "r²SCAN", "starting_structure": "a measured one from the Crystallography Open Database"}, "ground_state": {"method": "r²SCAN", "program": "our DFT code", "energy_above_hull_meV_per_atom": 0, "magnetic_order": "none"}, "notes_on_the_results": {"notes": ["Charges from +1 to −1 were calculated, in a supercell of 80 atoms whose images lie 10.5 Å apart. There, at one mean-value k-point, away from Γ, VASP relaxed ten defect structures with PBEsol, and then, with r²SCAN, the best at each charge that the defect held. A relaxation stops, often at its first step in the second functional, once it is predicted to gain under 4 meV more in the first or 8 meV in the second, and that gain is counted. One that runs out of steps may have up to 50 meV left. The size correction (after Kumagai and Oba) uses a static permittivity of 6.1 to 11.2 by axis. Of two sites it is on the one that is lowest at a charge of −1, by 0.76 eV in PBEsol. Its other charges were started only there, and on another site its levels may differ.", "Aligned by the mean electrostatic potential, HSE06's valence-band top lies 0.88 eV below r²SCAN's, and its conduction-band bottom 0.39 eV above r²SCAN's, whose gap is 1.25 eV with the supercell's settings. These values leave out spin–orbit coupling, which narrows the ground state's gap by 0.02 eV. Unless it is said below, a deep level stays put while those edges move, so its depth changes by that edge's shift.", "At a charge of −1, it has 3 Au at 1.99 to 2.04 Å, where O had 3 Au at 2.01 to 2.07 Å. At a charge of 0, with one unpaired electron and 69% of the atoms' spin on one N, it has 3 Au at 1.97 to 2.01 Å, where O had 3 Au at 2.01 to 2.07 Å. At a charge of +1, it has 3 Au at 1.96 to 1.99 Å, where O had 3 Au at 2.01 to 2.07 Å.", "By these energies the crystal can't form from O₂ at 1000 K and 1 bar (−1.10 eV for O), so the growth that needs the least of that gas is taken, whether or not it is the best.", "Where a closed shell's last filled and first empty orbitals lay close in energy and were at least partly localised, our DFT code relaxed it in r²SCAN both without spin and as a triplet. For the charge of +1, where they lay 0.14 eV apart, the triplet puts a hole into the valence band, and so isn't counted as a state of the defect; its total energy is 0.20 eV lower than the closed shell's. With the true, wider gap the defect might hold such a triplet, so the spin at +1 is unsure in r²SCAN. No state with opposed spins and no net moment was sought.", "For the charge of +1 the higher spin is passed over only for how its spread carriers are counted. With the true, wider gap the defect might hold them otherwise than in r²SCAN, and that spin might then be the lower. So the energy at a charge of +1 turns on that, and isn't settled. That leaves the list of stable charges and the level (+1/0) unsettled.", "At a charge of −1 the defect can capture a hole from the valence-band top, which frees 1.94 eV. The atoms then move, by 1.4 amu^½ Å in mass-weighted distance, and give 0.31 eV to phonons, so the emission peaks at 1.62 eV. Of that relaxation, 0.03 eV is the correction for the cell's size, mostly for the ions' polarisation beyond it. The motion and its forces are only those within the cell. By the forces that set off that motion, the phonons' mean energy is 47 meV. That makes the band 0.29 eV wide at half its height in the cold, and 0.34 eV at 300 K. The classical barrier to capture and the Huang–Rhys factor are too sensitive to the small forces that were left on the initial structure to be given. Any error in HSE06's gap passes into these energies. Stiff modes rule the phonons' mean energy, so a Huang–Rhys factor made from it would be a lower bound. In our tests in GaN, this method's emission peaks were 0.15 to 0.9 eV too low.", "This method gives each carrier all of its band edge's move from r²SCAN to HSE06, or none of it, though a carrier may really take a part. Carriers that several atoms near the defect share are given none, which may leave the calculated state too low at a charge of +1. So the energy at a charge of +1 turns on that, and isn't settled. That leaves the same results unsettled.", "Only the nearest neighbours are listed, so longer bonds may be left out. HSE06 often makes so wide a gap too narrow, by a few tenths of an eV or, in the widest, by over 2 eV, so levels may lie further from one edge or both than is given, and one just inside the true gap may be missed. The edges' error also passes into the formation energies of charged states, and of those with a shallow or localised carrier.", "With two or more holes, this defect may have a lower structure than the search found, since the atoms around it can then bond or move in more ways than were tried. So the values that this is likeliest to change aren't given, and the others are for the structures that were found."]}, "run_times": {"this_property": ["Our DFT code, r²SCAN single point (10 atoms, 81 k-points): 7 s on 4 vCPUs (AMD EPYC).", "Our DFT code, HSE06 single point with band energies (10 atoms, 162 k-points, bands at 3 k-points): 98 s on 16 vCPUs (AMD EPYC).", "Our DFT code, r²SCAN single point with band energies (10 atoms, 192 k-points, bands at 4 k-points): 13 s on 4 vCPUs (AMD EPYC).", "Our DFT code, r²SCAN DFPT Γ-point phonons, permittivity and Born charges with their ground state (10 atoms, 160 k-points, further k-points of its own for the field's response): 37 s on 16 vCPUs (AMD EPYC).", "pydefect, finite-size charge corrections, 17 runs: 2 to 3 s each on 4 vCPUs (AMD EPYC), summing to 44 s.", "Our DFT code, r²SCAN relaxation of a supercell's atoms, to compare its spins, 2 runs (80 atoms, 1 k-point): 74 s (2 steps) and 4.0 min (spin-polarised, 4 steps) on 4 vCPUs (Intel Xeon).", "Its runs, timed or not, include those on the perfect crystal, and any on an element, but not those behind its hull of competing phases."]}}